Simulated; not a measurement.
{"formula": "Ca4FeO5", "space_group": "C2/m", "property": "band gap and magnetic moments under pressure", "method": {"name": "r²SCAN+U (U = 2.5 eV on Fe), from cells of slightly less and more volume with the shape and atoms relaxed, at 0 K", "program": "dft", "known_error": "In our tests of r²SCAN on nine mostly stiff crystals without moments, the gap's dE/d ln V was on average 1.0 eV from the measured one and its dE/dP 7 meV per GPa, though a soft crystal's error per GPa can be many times that, and those tests say nothing of a magnet's slopes."}, "notes": ["The remaining notes are on the crystal's structure and ground state.", "In our tests on oxides, the gap in r²SCAN with a U missed measured ones by 0.5 eV on average, and was about as often too wide as too narrow.", "r²SCAN+U can choose the wrong magnetic order, or give one to a crystal that really has none.", "With a U, an order of the d orbitals can distort a crystal far more than it really does."], "caution": "The crystal's structure or ground state is in some doubt; see the notes after the results.", "values": {"gap_slope_with_pressure_meV_per_GPa": -25.1, "gap_slope_with_log_volume_eV": 3.06, "least_direct_gap_slope_with_log_volume_eV": 3.06, "log_moment_slope_with_log_volume": 0.01, "hydrostatic_bulk_modulus_GPa": 122}, "structure": {"cell": {"a": 10.411, "b": 4.744, "c": 7.349, "beta": 134.12}, "sites": [["Ca", "4i", 0.2062, 0, 0.6062], ["Ca", "4i", 0.4005, 0, 0.1975], ["Fe", "2a", 0, 0, 0], ["O", "2b", 0, 0.5, 0], ["O", "4i", 0.0908, 0, 0.8128], ["O", "4i", 0.299, 0, 0.3966]], "relaxed_in": "r²SCAN+U (U = 2.5 eV on Fe)", "starting_structure": "a calculated one from the Alexandria database"}, "ground_state": {"method": "r²SCAN+U", "program": "dft", "energy_above_hull_meV_per_atom": 36, "band_gap_eV": 2.95, "magnetic_order": "antiferromagnetic"}, "notes_on_the_results": {"notes": ["With 2% less and more volume (steps of 0.02 in ln V), and the shape and atoms relaxed, in the same magnetic order, the pressure changes by +2.56 and −2.33 GPa, which is a bulk modulus of 122 GPa. Each 1% of volume changes a by 0.30%, b by 0.35% and c by 0.28%, and the angles too.", "The r²SCAN+U gap changes by −62 meV when squeezed and by +61 meV when stretched, so dE/d ln V is 3.06 eV and dE/dP is −25.1 meV per GPa.", "The gap stays direct, so the least direct gap has nearly the same slope.", "The integral of the spin density's size, which is 0.40 μB per atom, changes by −0.03% when squeezed and by +0.03% when stretched, so d ln m/d ln V is 0.01.", "The remaining notes are on the crystal's structure and ground state.", "The crystal's relaxation began in space group I4 with 10 atoms in the primitive cell, and didn't keep that symmetry.", "The lowest calculated mixture of competing phases rests on the fitted energy of Fe, with which that metal's compounds are usually off by 0.1 eV for each of its atoms, and seldom by over 0.3. Alloys and other metal-rich compounds of Fe are left out in r²SCAN+U, and one of them might lower the mixture."]}, "run_times": {"this_property": ["r²SCAN+U relaxation in a fixed cell, 7 runs (40 atoms, 72 k-points, spin-polarised): from 72 s (1 step) to 3.0 min (5 steps) on 16 vCPUs (AMD EPYC), summing to 15 min.", "r²SCAN+U single point with band energies, 3 runs (40 atoms, 72 k-points, spin-polarised): from 66 s (bands at 14 k-points) to 81 s (bands at 35 k-points) on 16 vCPUs (AMD EPYC), summing to 3.8 min.", "Together these used 4.9 vCPU-hours."]}}